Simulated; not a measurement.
{"formula": "C7H11NO4", "space_group": "P2_1", "property": "effective masses", "method": {"name": "r²SCAN+rVV10 without spin–orbit coupling or phonons, as the bare bands' conductivity masses, averaged over each edge's carriers at 300 K", "program": "The DFT code and BoltzTraP2 26.3.1"}, "notes": ["A carrier's mass is the harmonic mean over directions.", "The distance to the next band is the least at one k-point, among the states within 0.1 eV of the edge.", "Coordinates of k are in the reciprocal axes of the conventional cell.", "The remaining notes are on the crystal's structure and ground state.", "In a crystal of molecules, the gap in r²SCAN+rVV10 was typically 35 to 45% narrower than by G₀W₀ in our tests."], "structure": {"cell": {"a": 4.596, "b": 14.447, "c": 5.413, "beta": 98.86}, "sites": [["C", "2a", 0.0196, 0, 0.1119], ["C", "2a", 0.0306, 0.7065, 0.3645], ["C", "2a", 0.0753, 0.4145, 0.0478], ["C", "2a", 0.0972, 0.2396, 0.8982], ["C", "2a", 0.1527, 0.3436, 0.8595], ["C", "2a", 0.1745, 0.9607, 0.3607], ["C", "2a", 0.2002, 0.7922, 0.4717], ["H", "2a", 0.0773, 0.7327, 0.9843], ["H", "2a", 0.1141, 0.8891, 0.8718], ["H", "2a", 0.1215, 1.0006, 0.5195], ["H", "2a", 0.1655, 0.0453, 0.0268], ["H", "2a", 0.1538, 0.195, 0.5306], ["H", "2a", 0.233, 0.6013, 0.534], ["H", "2a", 0.2546, 0.4292, 0.1988], ["H", "2a", 0.3148, 0.585, 0.989], ["H", "2a", 0.3781, 0.3527, 0.8207], ["H", "2a", 0.4133, 0.9601, 0.369], ["H", "2a", 0.4371, 0.219, 0.153], ["O", "2a", 0.2064, 0.6271, 0.3645], ["O", "2a", 0.2308, 0.5521, 0.8378], ["O", "2a", 0.3484, 0.1888, 0.996], ["O", "2a", 0.4249, 0.7947, 0.6296], ["N", "2a", 0.0634, 0.8661, 0.3609]], "relaxed_in": "r²SCAN+rVV10", "starting_structure": "a measured one from the Crystallography Open Database"}, "values": {"electron_mass_mₑ": 6.1, "electron_masses_by_direction_mₑ": {"at 3° from [101]": 3.1, "along b": 7.4, "at 6° from [10−1]": 30}, "electron_density_of_states_mass_mₑ": 7.8, "effective_density_of_conduction_states_at_300_K_per_cm3": 5.5e+20, "conduction_bottom_at": "zone-boundary point k = (0.5, 0, 0)", "distance_to_the_next_conduction_band_eV": 0.0, "hole_mass_mₑ": 3.9, "hole_masses_by_direction_mₑ": {"at 20° from [101]": 1.8, "along b": 7.4, "at 11° from [10−1]": 14}, "hole_density_of_states_mass_mₑ": 6.2, "effective_density_of_valence_states_at_300_K_per_cm3": 3.9e+20, "valence_top_at": "zone-boundary point k = (0.5, 0, 0)", "distance_to_the_next_valence_band_eV": 0.0}, "ground_state": {"method": "r²SCAN+rVV10", "program": "dft", "energy_above_hull_meV_per_atom": 184, "magnetic_order": "none"}, "notes_on_the_results": {"on_the_method": {"known_error": "We have no test on crystals of molecules or on bands as narrow as its electrons' and holes', whose masses depend strongly on the functional, and whose real carriers often hop as small polarons."}}, "run_times": {"this_property": ["r²SCAN+rVV10 single point with band energies, 6 runs (46 atoms, 30 k-points): from 8 s (bands at 1 k-point) to 70 s (bands at 320 k-points) on 16 vCPUs, summing to 4.3 min.", "BoltzTraP2, band interpolation and Boltzmann transport (46 atoms, 8 bands, 510 irreducible k-points): 6 s on 4 vCPUs (Intel Xeon).", "Together these used 70 vCPU-minutes."]}}